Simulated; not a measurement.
{"formula": "KV2Br6", "space_group": "C2/m", "property": "magnetic ground state among collinear orders", "method": {"name": "r²SCAN+U+rVV10 (U = 1 eV on V)", "program": "dft", "known_error": "On oxides and halides with a U in our tests, it told rightly whether a magnet has a net moment or is an antiferromagnet in 158 of 184, missed measured ordered moments by 0.3 μB on average, and gave an order to 10 of 11 that really have none. Its competing phases and elements may have used any of our builds. Put on one zero, their energies agreed within 0.13 meV per atom in nine of ten, but about one magnetic run in fifty ended in another state."}, "notes": ["The moments are spins alone, and a site's is that within a sphere whose radius is about 0.4 of its atom's shortest bond.", "The polarisation is averaged over about 0.1 eV.", "With a U, an order of the d orbitals can distort a crystal far more than it really does."], "caution": "Some of these results are doubtful; see the notes after them.", "structure": {"cell": {"a": 6.698, "b": 11.612, "c": 7.047, "beta": 90.55}, "sites": [["K", "2a", 0, 0, 0], ["V", "4h", 0, 0.3328, 0.5], ["Br", "4i", 0.3745, 0, 0.287], ["Br", "8j", 0.1845, 0.1836, 0.7093]], "relaxed_in": "r²SCAN+U+rVV10 (U = 1 eV on V)", "starting_structure": "a calculated one from the Alexandria database"}, "values": {"magnetic_order": "ferromagnetic", "kind_of_order_is_decided_in_this_method": false, "net_moment_μB_per_formula_unit": 5.0, "magnetisation_T": 0.21, "site_moments_μB": {"V": 2.26}, "spin_polarisation_at_fermi_level_percent": 100, "whole_band_gap_of_the_insulating_spin_eV": 4.6, "list_of_orders": [{"order": "parallel spins", "energy_meV_per_magnetic_atom": 0}, {"order": "spins opposed in none of the V–V pairs at 3.86 Å and all at 7.05 Å", "energy_meV_per_magnetic_atom": 0.3}, {"order": "spins opposed in half of the V–V pairs at 3.86 Å and none at 7.05 Å", "energy_meV_per_magnetic_atom": 14.8}, {"order": "spins opposed in half of the V–V pairs at 3.86 Å and all at 7.05 Å", "energy_meV_per_magnetic_atom": 14.9}, {"order": "spins opposed in all of the V–V pairs at 3.86 Å and all at 7.05 Å", "energy_meV_per_magnetic_atom": 24}]}, "ground_state": {"method": "r²SCAN+U+rVV10", "program": "dft", "energy_above_hull_meV_per_atom": 25}, "notes_on_the_results": {"notes": ["By their coarse meshes of k-points, the list's energies can be several meV off.", "The crystal's structure is within 0.1 Å of space group P-31m.", "The crystal's relaxation began in space group P-31m with 9 atoms in the primitive cell, and didn't keep that symmetry.", "The magnetic order is undecided, since the lowest states are too close to rank with confidence. One of them has opposed spins and no net moment, and the values are for another.", "This is the lowest state found from 14 collinear starts. The list's distances and energies, per V, are from rougher runs with fewer k-points, on the structure relaxed from parallel spins. With the full k-points, and relaxed only where that promised a gain, the best other state lies 0.3 meV per V higher. The list leaves out further states, from +17.8 up.", "The electrons with a U may settle in several states, and this is the lowest that a search found in this cell. The orbitals with a U have less symmetry than the starting structure, and the atoms were free to follow. A run that starts from free atoms' orbitals, with high parallel spins, ends instead in another metallic state. That lies 11 meV per atom above the lowest state that a search of the orbitals finds, with both on a starting guess that a learned potential had relaxed and DFT hadn't.", "It is a half-metal, with its gap in the minority spin.", "The crystal comes out as a metal with its U, which suits insulators: a U favours moments, and an order of charges or orbitals that would open a gap can be missed."]}}